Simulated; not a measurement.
{"formula": "Nb2WRh", "space_group": "P4/mmm", "property": "optical response and colour of a metal", "method": {"name": "r²SCAN", "program": "dft", "known_error": "In our tests on 21 metals, its reflectance near 633 nm missed the measured one by 4 percentage points in the median, but by 19 to 28 in copper, TiN and AuAl₂, and in an earlier test by 38 in VN."}, "notes": ["The spectrum is that of independent particles, without local fields or spin–orbit coupling. The free electrons' damping isn't calculated, but taken as 0.1 eV. The transitions between bands are smeared by 0.1 eV, and their lifetimes, which would smooth peaks and dips, are left out.", "A reflectance is a flat surface's at normal incidence, and the colour is that of its mirror reflection in daylight. They and ε are means over polarisations. The film is free-standing and has that mean ε, and the sunlight is AM1.5G. The sphere is far smaller than the wavelength, and a value for a range is a mean over photon energy.", "The lowest plasmon is taken as the first energy at which ε₁ rises through zero with an ε₂ under 2, or under 5 if that zero is sharp. The strongest peak of energy loss can lie far higher. Over 8 eV ε₁ often grazes zero, so the plasmon can be many eV wide, and another zero could have counted. Its energy hasn't been tested against measurement."], "structure": {"cell": {"a": 3.223, "c": 6.323}, "sites": [["Nb", "2g", 0, 0, 0.246], ["W", "1c", 0.5, 0.5, 0], ["Rh", "1d", 0.5, 0.5, 0.5]], "relaxed_in": "r²SCAN", "starting_structure": "a calculated one from the Alexandria database"}, "values": {"unscreened_plasma_energy_of_free_electrons_eV": 5.07, "least_unscreened_plasma_energy_over_polarisations_eV": 4.98, "polarisation_of_plasmon_and_onset": "none, as they are those of the mean ε", "lowest_plasmon_eV": 22.7, "interband_onset_eV": null, "reflectance_percent": {"450 nm": 61, "550 nm": 65, "633 nm": 69, "650 nm": 70}, "permittivity_at_633_nm": {"ε1": -11, "ε2": 39}, "interband_ε2": {"0.5 eV": 67, "0.75 eV": 47, "1 eV": 46, "1.25 eV": 48, "1.5 eV": 48, "2 eV": 37, "3 eV": 18, "5 eV": 15}, "plasmonic_quality_−ε1/ε2_at_633_nm": 0.28, "colour_CIELAB": {"L*": 85, "a*": 1, "b*": 4, "C*": 4}, "sunlight_absorbed_by_an_opaque_piece_percent": 34, "daylight_through_a_10_nm_film_percent": 12, "width_of_hyperbolic_range_eV": 0.0, "absorption_of_a_small_sphere_in_water_um2_per_um3": {"400 to 700 nm": 10, "700 to 1350 nm": 2.7}, "mean_interband_ε2_from_800_to_2500_nm": 49}, "ground_state": {"method": "r²SCAN", "program": "dft", "energy_above_hull_meV_per_atom": 62, "magnetic_order": "none"}, "notes_on_the_results": {"notes": ["The free electrons' plasma energy is 5.07 eV (5.1 across c and 5.0 along c). The mean ε₁ first rises through zero at 0.85 eV, but with an ε₂ of 51 that is too damped to count as a plasmon. The lowest zero that is sharp, or has little loss, is the plasmon at 22.70 eV.", "The mean ε₂ of the transitions between bands is already over 1 at 0.3 eV, the lowest energy that is looked at, so no onset is given. A clear window, in which it stays under 1 just above the plasmon, is looked for only where the plasmon lies under 5 eV.", "At 633 nm, depending on the polarisation, it reflects 68% across c and 70% along c, a contrast of 3 points by the unrounded values.", "The absorption of a small sphere of it in water has no strong, clear peak between 0.5 and 5 eV, but rises to 36 μm² per μm³ by 5 eV. The sphere's plasmon needs ε₁ near −3.5 and a small ε₂.", "From 3.08 eV to 3.92 eV, ε₁ is negative for one polarisation and positive for another, and that is the widest of several such stretches. But to count as hyperbolic it has to be larger in size than ε₂ in both, and no such range is 0.05 eV wide. Within that stretch it comes nearest at 3.24 eV, where ε is −2.6 + 17i across c and 1.7 + 18i along c."]}, "run_times": {"this_property": ["r²SCAN single point with independent-particle optics (4 atoms, 968 k-points, 484-point k-mesh for the optics, 71 bands, k·p interpolation between the k-points): 32 s on 4 vCPUs (AMD EPYC)."]}}